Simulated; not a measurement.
{"formula": "Ba2PoO4", "space_group": "I4/mmm", "property": "orbital make-up of the electronic states", "method": {"name": "r²SCAN, with Löwdin's projections of the states", "program": "our DFT code", "known_error": "In our tests on 61 crystals, our DFT code and VASP agreed within 0.05 eV on a centre and 1 point on a share nine times in ten, but another choice of orbitals often changes a share by 10 to 60% of itself, and typically moves a centre by 0.1 eV, or by 0.3 for an early metal's d and 0.7 for a metal's p."}, "notes": ["Our DFT code projects the states on free atoms' orbitals, made orthogonal by Löwdin's method, and our own script averages over energy, so counts and shares are approximate.", "A shell's centre is the mean energy of the middle 80% of its filled states, over all its element's atoms, and its marks are the means around their 10% and 90% points. Its count includes its share of the bonds, so a formally empty shell has one too.", "What a shell has below the lowest energy that is counted, as in the 2s bands of N, O and F, is left out, so its count can be short.", "Energies are from the valence-band top, and states are counted down to −12 eV, or −17 for Ba 5p. A shell may have gaps between its marks, so its centre is a mean and needn't be a level. Weight in a distant band can pull a mark far out, and the centre too.", "The shares of the highest filled and the lowest empty state are means over any states that are degenerate with them. Those within 0.3 eV can differ, since a flatter band nearby can outweigh that state.", "The rest of the states lies in shells that aren't named, such as most elements' outer s, or in no orbital, as between the atoms. Most metals' empty p shells aren't projected on, so their neighbours' counts and shares take in part of that weight.", "The empty d shell of Ba is projected on for the shares, and not for the counts.", "The d shell of Ba is wide enough to take in part of the neighbours' states, so its weight in the filled states can be too high.", "These states are calculated without spin–orbit coupling, which would split Ba 5p and Po 6p, and could mix or swap the make-up of the band edges.", "The remaining notes are on the crystal's structure and ground state.", "Nearly all the compounds of Po from which the hull is built are copies of like elements' compounds, so a missing competing phase is likelier than usual.", "The ground state's two gaps alone don't show whether spin–orbit coupling has inverted the bands.", "Without spin–orbit coupling, the gap in r²SCAN of a compound of Pb, Bi or Po can be far wider than the real one, as it is in PbTe and Bi₂Te₃.", "With spin–orbit coupling a gap in r²SCAN is usually too narrow, unless the bands are inverted, so it needn't be nearer the real one than the gap without."], "structure": {"cell": {"a": 4.408, "c": 13.517}, "sites": [["Ba", "4e", 0, 0, 0.3527], ["Po", "2a", 0, 0, 0], ["O", "4c", 0, 0.5, 0], ["O", "4e", 0, 0, 0.1672]], "relaxed_in": "r²SCAN", "starting_structure": "a guess, made by putting other elements into another crystal's structure, with its cell estimated from like compounds, by learned potentials and a fit to DFT's volumes"}, "values": {"filled_shells": {"Ba 5p": {"electrons_per_atom": 5.9, "centre_eV": -13.33, "lower_mark_eV": -13.6, "upper_mark_eV": -12.8}, "Po 6p": {"electrons_per_atom": 1.6, "centre_eV": -6.08, "lower_mark_eV": -7.8, "upper_mark_eV": -3.6}, "O 2p": {"electrons_per_atom": 5.1, "centre_eV": -3.72, "lower_mark_eV": -5.8, "upper_mark_eV": -2.5}}, "shares_within_0.3_eV_of_the_valence_band_top_percent": {"O 2p": 62, "Po 6p": 8, "Ba 5d": 4, "the rest": 26}, "shares_within_0.3_eV_of_the_conduction_band_bottom_percent": {"Po 6p": 43, "Ba 5d": 30, "O 2p": 8, "the rest": 20}, "shares_of_the_highest_filled_state_percent": {"O 2p": 71, "Ba 5d": 2, "the rest": 27}, "shares_of_the_lowest_empty_state_percent": {"Po 6p": 47, "Ba 5d": 32, "O 2p": 1, "the rest": 21}}, "ground_state": {"method": "r²SCAN", "program": "our DFT code", "energy_above_hull_meV_per_atom": 4, "magnetic_order": "none"}, "notes_on_the_results": {"notes": ["The highest energy at which Ba 5p holds most of the states is −12.68 eV, with no empty range between that and the next filled states.", "The remaining notes are on the crystal's structure and ground state.", "An estimate puts this formula's other structure higher. It rests on a stored DFT result in VASP's r²SCAN, shifted by a fit to the scale of our DFT code's r²SCAN. Only the shift depends on a structure that a learned potential relaxed."]}, "run_times": {"this_property": ["Our DFT code, r²SCAN single point with density of states, 2 runs (7 atoms, 7×7×7 k-mesh, 13×13×13 k-mesh for the density of states): 8 to 19 s each on 16 vCPUs (Intel Xeon).", "Of these, the runs added for the analysis of the shells (methods run: r²SCAN) used 5.1 vCPU-minutes.", "Of these, the runs added for the analysis of the band edges (methods run: r²SCAN) used 2.1 vCPU-minutes.", "A calculation may also rest on runs that weren't added for it."]}}